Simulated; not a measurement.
{"formula": "RbLiCd2Cl6", "space_group": "C2/c", "property": "relaxed structure and formation energy", "method": {"name": "r²SCAN+rVV10", "program": "dft"}, "notes": ["The hull is built from a list of measured and predicted phases of these elements, in the same method. Most of those were relaxed by a learned potential and then loosely by DFT, which in a few left the potential's cell as it was.", "A label such as Cl1 counts that element's sites, in the structure's order.", "The formation energy is relative to bcc Rb, bcc Li, hcp Cd and Cl₂ molecules.", "Our list of phases has no other structure of this formula, so none was compared.", "The gap of a halide in r²SCAN+rVV10 is typically 25 to 35% too narrow, by our tests."], "caution": "Some of these results are doubtful; see the notes after them.", "structure": {"cell": {"a": 13.571, "b": 11.993, "c": 7.719, "beta": 111.12}, "sites": [["Rb", "4e", 0, 0.1665, 0.25], ["Li", "4e", 0, 0.8289, 0.25], ["Cd", "8f", 0.1918, 0.4313, 0.1779], ["Cl", "8f", 0.1215, 0.2617, 0.0013], ["Cl", "8f", 0.1164, 0.0544, 0.659], ["Cl", "8f", 0.1292, 0.411, 0.4513]], "relaxed_in": "r²SCAN+rVV10", "before_relaxation": {"source": "a calculated one from the Alexandria database", "space_group": "C2/c", "cell": {"a": 13.715, "b": 13.531, "c": 7.876, "beta": 111.45}, "sites": [["Rb", "4e", 0, 0.1279, 0.25], ["Li", "4e", 0, 0.8031, 0.25], ["Cd", "8f", 0.1884, 0.4231, 0.1727], ["Cl", "8f", 0.1122, 0.2633, 0.0326], ["Cl", "8f", 0.1161, 0.0787, 0.685], ["Cl", "8f", 0.134, 0.4346, 0.4516]]}}, "values": {"formation_energy_eV_per_atom": -1.661, "energy_above_hull_meV_per_atom": 107, "cohesive_energy_eV_per_atom": 2.96, "band_gap_eV": 3.94, "gap_is_direct": false, "least_direct_gap_eV": 3.98, "density_g_per_cm3": 3.0, "volume_Å3_per_atom": 29.3, "magnetic_order": "none", "dimensions_of_bonding": 3, "is_polar": false, "nearest_neighbours_Å": {"Li–Cl": 2.31, "Cd–Cl": 2.44, "Rb–Cl": 3.16}, "neighbours": {"Rb": "8 Cl at 3.16 to 3.48 Å", "Li": "4 Cl (2 at 2.31 and 2 at 2.40 Å) [LiCl₄ tetrahedron, angles 100 to 124°]", "Cd": "4 Cl at 2.44 to 2.55 Å [CdCl₄ tetrahedron, angles 101 to 121°]", "Cl1": "1 Li at 2.31 Å, 1 Cd at 2.44 Å and 1 Rb at 3.16 Å", "Cl2": "1 Li at 2.40 Å, 1 Cd at 2.46 Å and 2 Rb at 3.27 and 3.29 Å", "Cl3": "2 Cd at 2.51 and 2.55 Å (112° apart) and 1 Rb at 3.48 Å"}, "shortest_distances_of_other_pairs_Å": {"Rb–Li": 3.86}, "lowest_mixture_of_other_formulas": [{"formula": "RbCdCl3", "space_group": "Pnma", "share_of_atoms": 0.5, "formation_energy_eV_per_atom": -1.829, "structure_is_from": "the Materials Project"}, {"formula": "CdCl2", "space_group": "R-3m", "share_of_atoms": 0.3, "formation_energy_eV_per_atom": -1.429, "structure_is_from": "the Materials Project"}, {"formula": "LiCl", "space_group": "Fm-3m", "share_of_atoms": 0.2, "formation_energy_eV_per_atom": -2.126, "structure_is_from": "the Materials Project"}], "energy_above_that_mixture_meV_per_atom": 107}, "notes_on_the_results": {"notes": ["DFT reaches this structure both by itself and after a learned potential has taken the relaxation's first steps. No distortion of lower symmetry was looked for, except any that an order of spins or orbitals brings, so the crystal may be unstable against one.", "The crystal's relaxation moved far from the starting structure.", "Through its 4 Cl, Li shares corners with 4 Cd. Through its 4 Cl, Cd shares corners with 2 Li and 2 Cd (Cd–Cl–Cd 112°). That count leaves out Rb.", "No moments survive from a start with parallel spins.", "The band gap is indirect, from the zone-boundary point k = (1, 0, 0) to Γ. The least direct gap lies at Γ. Here k is in the reciprocal axes of the conventional cell."], "on_the_method": {"known_error": "On compounds with a large volume per atom in our tests, it missed measured formation enthalpies by 0.06 eV per atom and volumes by 1.7% on average. Its competing phases and elements may have used any of our builds. Put on one zero, their energies agreed within 0.13 meV per atom in nine of ten, but about one magnetic run in fifty ended in another state."}}, "run_times": {"relaxation_and_ground_state": ["The learned potential PET-MAD, first guess at the structure, which DFT may not use (20 atoms): 13 s on 4 vCPUs (Intel Xeon).", "r²SCAN+rVV10 single point, 3 runs (20 atoms): from 10 s to 34 s (both of those: 18 k-points, spin-polarised) on 16 vCPUs (Intel Xeon), summing to 59 s.", "r²SCAN+rVV10 relaxation, 3 runs (20 atoms): from 5 s (12 k-points, 2 steps) to 22 s (12 k-points, 9 steps) on 16 vCPUs (Intel Xeon), summing to 45 s.", "r²SCAN+rVV10 single point with band energies, 2 runs (20 atoms, 18 k-points): 10 s (bands at 10 k-points) and 14 s (bands at 49 k-points) on 16 vCPUs (Intel Xeon).", "Together these used 35 vCPU-minutes."]}}